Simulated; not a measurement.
{"material": "amorphous Si₈₈Al₁₂ oxynitride with 69% N", "family": "silicate glasses and oxynitrides", "design": {"base": "Si", "second": "Al", "second_percent": 12, "third": null, "third_percent": 0, "fourth": null, "fourth_percent": 0, "nitrogen": 69}, "nominal_atomic_percent": {"Al": 4.91, "N": 40.75, "O": 18.31, "Si": 36.03}, "method": "One cell of this glass, which learned potentials quenched from the melt and DFT then relaxed. One cell's values scatter about the glass's. Springs kept the hot anions from pairing. So fast a quench leaves more disorder than a real glass has, and the composition may really crystallise or unmix. VASP then calculated the cells in r²SCAN+rVV10 at one k-point, without spin. A cell counts as relaxed if no force is over 0.15 eV/Å. A learned potential proposes how the ions follow a strain or a field, and directions in which it slides are pinned. That can leave one cell's modulus a fifth too high. The moduli are Voigt's averages, an upper bound. Neighbours are counted within 1.32 times the cation's usual distance to its three nearest anions, and their means are over the cations. The mean bond length averages each kind of bond's median. The formation energy is from the elements' crystals and molecules, whose runs had their own cutoff and k-meshes, with no correction. The electrons' responses are plain r²SCAN's. The spectrum is of independent electrons on a finer mesh, with the empty bands raised by HSE06's shift. Tauc's line is fitted where α is 30,000 to 200,000 per cm, and no gap is given where it ends well below the cells' lowest transitions. The index is at 633 nm, from ε∞ in a finite field, with that spectrum's dispersion.", "check_against_measurements": {"summary": "Against measurements on dense films and bulk glasses of oxides and oxynitrides, this method's mean error, and its root-mean-square error in a change, were: density 1% low and 5% (45 cases); Young's modulus 18% low and 21% (29 cases); index 1% high and 3% (34 cases); dielectric constant κ 3% low and 37% (76 cases); Tauc gap 13% low and 23% (31 cases, and 1 with no value). Over amorphous materials of all sorts, they were 1% high and 2% for 50 bond lengths, and 1% high and 13% for 53 coordination numbers. No formation energy or thermal conductivity was compared.", "properties": {"density": {"bar": "met", "least_change_taken_as_resolved": "12%"}, "Young's modulus": {"bar": "missed, with an error in a change of 21% (23% among films), against a bar of 11% and 64% for predicting no change", "least_change_taken_as_resolved": "26%"}, "refractive index": {"bar": "missed, with an error in a change of 4.1% among films, against a bar of 3.5% and 19% for predicting no change", "least_change_taken_as_resolved": "7%"}, "dielectric constant κ": {"bar": "missed, with an error in a change of 37% (45% among films), against a bar of 15% and 90% for predicting no change", "least_change_taken_as_resolved": "45%"}, "Tauc gap": {"bar": "missed, with an error in a change of 23%, against a bar of 9% and 39% for predicting no change", "least_change_taken_as_resolved": "26%"}, "mean bond length": {"bar": "missed, with an error in a change of 2.7% among films, against a bar of 2% and 22% for predicting no change", "least_change_taken_as_resolved": "4%"}, "mean coordination number": {"bar": "missed, with an error in a change of 13% (15% among films), against a bar of 10% and 69% for predicting no change", "least_change_taken_as_resolved": "17%"}}}, "atoms_in_the_cell": {"Al": 4, "N": 40, "O": 18, "Si": 36}, "density_g_per_cm3": 2.954, "youngs_modulus_gpa": 205.298, "mean_coordination": 4.025, "mean_bond_length_angstrom": 1.728, "formation_energy_ev_per_atom": -1.58, "bulk_modulus_gpa": 140.362, "shear_modulus_gpa": 81.712, "failures": [], "structure_from_the_learned_potential": {"cubic_cell_side_angstrom": 10.353, "positions_angstrom": {"Al": [[8.594, 6.442, 8.633], [4.63, 2.128, 9.608], [1.389, 4.67, 5.556], [6.08, 2.964, 7.196]], "N": [[9.222, 4.686, 8.488], [1.411, 1.683, 0.074], [8.102, 2.71, 4.042], [8.478, 0.623, 7.597], [10.037, 1.364, 5.346], [7.193, 0.329, 5.19], [1.97, 7.819, 8.653], [3.397, 3.122, 8.653], [8.952, 8.595, 6.164], [9.858, 4.521, 5.445], [3.749, 4.959, 1.833], [9.234, 8.209, 8.982], [4.08, 10.025, 4.645], [2.969, 5.644, 6.893], [1.336, 9.354, 0.451], [7.786, 8.656, 1.171], [3.269, 0.37, 1.969], [5.04, 1.998, 5.878], [10.166, 7.545, 2.093], [4.016, 5.974, 9.349], [2.166, 5.656, 4.191], [2.203, 6.892, 0.73], [5.387, 4.804, 7.587], [7.661, 7.929, 3.855], [6.225, 2.069, 8.797], [2.276, 8.334, 3.068], [0.379, 9.994, 8.137], [5.622, 1.363, 3.181], [9.008, 1.112, 9.958], [7.842, 3.077, 6.617], [1.465, 4.446, 9.802], [6.921, 6.986, 9.15], [0.64, 2.326, 7.912], [2.377, 8.134, 5.808], [4.415, 9.374, 7.404], [4.445, 4.438, 4.867], [2.159, 3.036, 5.808], [5.403, 6.98, 5.312], [6.551, 9.788, 9.342], [3.297, 2.825, 3.435]], "O": [[2.246, 0.476, 6.457], [9.044, 5.048, 2.792], [7.348, 5.278, 4.559], [5.946, 6.309, 2.558], [4.492, 2.476, 0.926], [6.334, 3.824, 2.301], [0.505, 6.558, 6.967], [8.416, 6.143, 6.741], [1.036, 4.976, 1.937], [9.53, 5.843, 0.291], [9.237, 9.728, 3.603], [3.756, 0.485, 9.678], [4.324, 8.461, 10.063], [9.664, 3.347, 0.623], [10.103, 1.376, 2.316], [6.03, 4.907, 0.126], [1.499, 0.271, 3.923], [0.146, 7.214, 4.587]], "Si": [[0.669, 8.781, 9.265], [1.227, 1.724, 6.327], [3.17, 7.366, 9.785], [6.492, 6.639, 4.106], [3.745, 2.869, 5.144], [8.661, 8.371, 2.475], [5.484, 0.7, 4.835], [2.056, 7.118, 7.122], [8.07, 9.245, 4.849], [10.33, 0.683, 3.775], [2.879, 9.898, 3.408], [9.64, 7.001, 5.937], [6.713, 2.598, 3.176], [4.83, 9.584, 8.945], [2.283, 5.211, 0.901], [1.793, 2.86, 9.157], [2.459, 0.346, 0.459], [9.199, 9.37, 7.616], [3.674, 4.739, 8.2], [1.822, 7.317, 4.373], [9.939, 1.109, 8.503], [10.102, 1.799, 0.757], [8.646, 4.382, 4.2], [7.454, 8.43, 9.963], [8.315, 1.734, 5.628], [4.128, 1.83, 2.332], [3.366, 4.616, 3.499], [5.475, 5.054, 1.644], [8.865, 4.404, 6.873], [4.684, 5.69, 6.008], [7.41, 0.905, 9.023], [1.387, 8.068, 1.634], [10.028, 5.865, 1.862], [5.734, 5.808, 9.145], [3.327, 9.591, 6.202], [10.071, 4.486, 9.896]]}}, "structure_relaxed_by_dft": {"cubic_cell_side_angstrom": 10.341, "positions_angstrom": {"Al": [[8.593, 6.424, 8.653], [4.622, 2.127, 9.593], [1.391, 4.674, 5.549], [6.073, 2.964, 7.178]], "N": [[9.213, 4.672, 8.477], [1.407, 1.681, 0.068], [8.108, 2.689, 4.042], [8.464, 0.645, 7.572], [10.034, 1.355, 5.345], [7.176, 0.314, 5.196], [1.97, 7.811, 8.645], [3.395, 3.115, 8.632], [8.935, 8.583, 6.164], [9.849, 4.537, 5.433], [3.747, 4.946, 1.823], [9.218, 8.205, 8.984], [4.069, 10.02, 4.641], [2.971, 5.643, 6.88], [1.333, 9.347, 0.451], [7.774, 8.677, 1.175], [3.277, 0.363, 1.961], [5.037, 2.002, 5.869], [10.15, 7.536, 2.09], [4.014, 5.968, 9.339], [2.155, 5.651, 4.173], [2.196, 6.88, 0.726], [5.382, 4.801, 7.573], [7.658, 7.902, 3.852], [6.218, 2.078, 8.785], [2.279, 8.317, 3.057], [0.376, 9.986, 8.129], [5.623, 1.349, 3.179], [8.991, 1.11, 9.946], [7.828, 3.085, 6.602], [1.466, 4.442, 9.785], [6.91, 6.981, 9.145], [0.638, 2.329, 7.896], [2.372, 8.128, 5.8], [4.409, 9.358, 7.396], [4.43, 4.444, 4.864], [2.153, 3.04, 5.802], [5.398, 6.984, 5.313], [6.55, 9.781, 9.32], [3.304, 2.82, 3.428]], "O": [[2.25, 0.483, 6.457], [9.008, 5.049, 2.783], [7.325, 5.256, 4.563], [5.937, 6.288, 2.56], [4.487, 2.47, 0.921], [6.338, 3.803, 2.292], [0.507, 6.552, 6.962], [8.402, 6.136, 6.753], [1.023, 4.968, 1.93], [9.506, 5.841, 0.279], [9.216, 9.718, 3.603], [3.744, 0.486, 9.651], [4.329, 8.452, 10.055], [9.654, 3.344, 0.625], [10.097, 1.37, 2.312], [6.028, 4.888, 0.119], [1.496, 0.258, 3.91], [0.142, 7.223, 4.59]], "Si": [[0.669, 8.774, 9.258], [1.223, 1.725, 6.31], [3.17, 7.359, 9.779], [6.482, 6.623, 4.105], [3.739, 2.87, 5.143], [8.651, 8.358, 2.474], [5.476, 0.695, 4.832], [2.059, 7.114, 7.114], [8.046, 9.219, 4.851], [10.315, 0.682, 3.774], [2.881, 9.878, 3.397], [9.622, 6.989, 5.937], [6.724, 2.576, 3.169], [4.831, 9.575, 8.938], [2.278, 5.199, 0.901], [1.791, 2.855, 9.134], [2.456, 0.35, 0.461], [9.182, 9.364, 7.61], [3.665, 4.735, 8.191], [1.813, 7.309, 4.361], [9.93, 1.112, 8.491], [10.09, 1.795, 0.756], [8.629, 4.367, 4.195], [7.449, 8.425, 9.954], [8.31, 1.706, 5.663], [4.137, 1.821, 2.332], [3.357, 4.613, 3.49], [5.475, 5.031, 1.64], [8.855, 4.402, 6.861], [4.684, 5.687, 6.004], [7.402, 0.917, 9.011], [1.385, 8.056, 1.629], [10.004, 5.859, 1.859], [5.731, 5.799, 9.133], [3.319, 9.58, 6.194], [10.059, 4.479, 9.882]]}}, "run_times": ["melt and quench on the learned potential PET-MAD-S 1.6 (with VASP's single points, to correct its pressure), 6 runs (98 to 100 atoms): 7,780 to 8,192 s each on 4 vCPUs (AMD EPYC).", "r²SCAN+rVV10 relaxation in VASP, 6 runs (98 to 100 atoms): 182 to 319 s each on 16 vCPUs (AMD EPYC, Intel Xeon).", "r²SCAN response to a field in VASP, 4 runs (98 to 100 atoms): 637 to 1,089 s each on 16 vCPUs (AMD EPYC).", "r²SCAN+rVV10 force constants in VASP, 4 runs (98 to 100 atoms): 307 to 546 s each on 16 vCPUs (AMD EPYC, Intel Xeon).", "r²SCAN+rVV10 elastic constants in VASP, 6 runs (98 to 100 atoms): 488 to 797 s each on 16 vCPUs (AMD EPYC, Intel Xeon).", "HSE06 levels in VASP, 4 runs (98 to 100 atoms): 73 to 151 s each on 16 vCPUs (AMD EPYC, Intel Xeon).", "r²SCAN optical spectrum in VASP, 4 runs (98 to 100 atoms): 421 to 556 s each on 16 vCPUs (AMD EPYC)."]}